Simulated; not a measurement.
{"formula": "Ba2HfS4", "space_group": "Pnma", "property": "effective masses", "method": {"name": "r²SCAN+rVV10 without spin–orbit coupling or phonons, as the bare bands' conductivity masses, averaged over each edge's carriers at 300 K", "program": "The DFT code and BoltzTraP2 26.3.1", "known_error": "In our tests against HSE06 with spin–orbit coupling, r²SCAN's mean masses were 8% off for the electrons of 12 semiconductors and 13% off for the holes of nine, which were mostly too light."}, "notes": ["A carrier's mass is the harmonic mean over directions.", "The distance to the next band is the least at one k-point, among the states within 0.1 eV of the edge.", "The remaining notes are on the crystal's structure and ground state.", "The gap in r²SCAN+rVV10 is typically 20 to 30% too narrow, by our tests."], "structure": {"cell": {"a": 9.15, "b": 7.03, "c": 12.709}, "sites": [["Ba", "4c", 0.0218, 0.25, 0.1795], ["Ba", "4c", 0.375, 0.25, 0.931], ["Hf", "4c", 0.2807, 0.25, 0.5729], ["S", "4c", 0.0386, 0.25, 0.9162], ["S", "4c", 0.1886, 0.25, 0.3993], ["S", "8d", 0.1691, 0.5136, 0.652]], "relaxed_in": "r²SCAN+rVV10", "starting_structure": "a guess, made by putting other elements into another crystal's structure, and relaxing or resizing it with learned potentials"}, "values": {"electron_mass_mₑ": 0.57, "electron_masses_by_direction_mₑ": {"along a": 0.55, "along c": 0.57, "along b": 0.61}, "electron_density_of_states_mass_mₑ": 0.55, "effective_density_of_conduction_states_at_300_K_per_cm3": 1e+19, "conduction_bottom_at": "Γ", "distance_to_the_next_conduction_band_eV": 0.4, "hole_mass_mₑ": 1.3, "hole_masses_by_direction_mₑ": {"along b": 0.6, "along c": 3.0, "along a": 3.6}, "hole_density_of_states_mass_mₑ": 2.0, "effective_density_of_valence_states_at_300_K_per_cm3": 6.8e+19, "valence_top_at": "Γ", "distance_to_the_next_valence_band_eV": 0.0}, "ground_state": {"method": "r²SCAN+rVV10", "program": "dft", "energy_above_hull_meV_per_atom": 102, "magnetic_order": "none"}, "notes_on_the_results": {"notes": ["The remaining notes are on the crystal's structure and ground state.", "Another structure of this formula, one from the Materials Project in space group I4/mmm, lies 100 meV per atom below the crystal."]}, "run_times": {"this_property": ["r²SCAN+rVV10 single point with band energies, 6 runs (28 atoms, 12 k-points): from 21 s (bands at 19 k-points) to 3.6 min (bands at 320 k-points) on 16 vCPUs (Intel Xeon), summing to 9.2 min.", "BoltzTraP2, band interpolation and Boltzmann transport (28 atoms, 10 bands, 330 irreducible k-points): 7 s on 4 vCPUs (AMD EPYC).", "Together these used 2.5 vCPU-hours."]}}